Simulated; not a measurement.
{"formula": "Er(IO3)3·2H2O", "space_group": "P-1", "property": "band gap under pressure", "method": {"name": "r²SCAN+rVV10, from cells of slightly less and more volume with the shape and atoms relaxed, at 0 K", "program": "our DFT code", "known_error": "In our tests of r²SCAN on nine mostly stiff crystals without moments, the gap's dE/d ln V was on average 1.0 eV from the measured one and its dE/dP 7 meV per GPa, though a soft crystal's error per GPa can be many times that; none of those tests used our PAW files with 4f in the core."}, "notes": ["Its molecules, chains or layers are only weakly bound to one another, so the modulus, and any slope per GPa, is rough.", "With 4f held in the core, the band edges are those of the other electrons, and the real crystal may have a 4f level between them.", "The slopes leave out spin–orbit coupling, which can change them.", "The remaining notes are on the crystal's structure and ground state.", "Er is calculated as trivalent, with its 4f electrons held in the core, so their moment and levels are left out. Its PAW file is pslibrary's, regenerated with an added f projector that was set by agreement with VASP.", "The gap in r²SCAN+rVV10 is usually too narrow, but the 4f levels that are left out, above all Pr's and Tb's, can really lie inside a wide gap, and make the real one narrower still.", "The ground state's values with spin–orbit coupling are our DFT code's without it, plus the changes that VASP finds in r²SCAN, since our DFT code can't add it with our PAW files that hold 4f electrons in the core."], "structure": {"cell": {"a": 7.245, "b": 7.402, "c": 9.255, "alpha": 79.38, "beta": 84.27, "gamma": 71.41}, "sites": [["Er", "2i", 0.227, 0.1597, 0.176], ["H", "2i", 0.0207, 0.5756, 0.1311], ["H", "2i", 0.1927, 0.5432, 0.2385], ["H", "2i", 0.3722, 0.2606, 0.4325], ["H", "2i", 0.3236, 0.0658, 0.4778], ["I", "2i", 0.1649, 0.7517, 0.4857], ["I", "2i", 0.2351, 0.9015, 0.865], ["I", "2i", 0.4012, 0.3464, 0.8045], ["O", "2i", 0.0774, 0.9756, 0.3514], ["O", "2i", 0.1122, 0.7237, 0.8589], ["O", "2i", 0.1349, 0.4807, 0.1785], ["O", "2i", 0.1908, 0.9178, 0.0605], ["O", "2i", 0.2105, 0.2812, 0.9304], ["O", "2i", 0.2572, 0.4342, 0.6447], ["O", "2i", 0.2852, 0.1916, 0.4136], ["O", "2i", 0.3199, 0.6042, 0.3559], ["O", "2i", 0.34, 0.82, 0.5719], ["O", "2i", 0.4841, 0.7407, 0.8829], ["O", "2i", 0.4942, 0.9015, 0.2293]], "relaxed_in": "r²SCAN+rVV10", "starting_structure": "a calculated one from the Materials Project"}, "values": {"gap_slope_with_pressure_meV_per_GPa": -58.9, "gap_slope_with_log_volume_eV": 2.35, "least_direct_gap_slope_with_log_volume_eV": 2.11, "hydrostatic_bulk_modulus_GPa": 39.8}, "ground_state": {"method": "r²SCAN+rVV10", "program": "our DFT code", "energy_above_hull_meV_per_atom": 0, "band_gap_eV": 4.14, "band_gap_with_spin_orbit_eV": 4.09, "magnetic_order_without_4f_moments": "none"}, "notes_on_the_results": {"notes": ["With 2% less and more volume (steps of 0.02 in ln V), and the shape and atoms relaxed, the pressure changes by +0.86 and −0.74 GPa, which is a bulk modulus of 39.8 GPa. Each 1% of volume changes a by 0.20%, b by 0.50% and c by 0.32%, and the angles too.", "The r²SCAN+rVV10 gap changes by −47 meV when squeezed and by +47 meV when stretched, so dE/d ln V is 2.35 eV and dE/dP is −58.9 meV per GPa.", "The least direct gap changes by −42 meV when squeezed and by +42 meV when stretched, so its dE/d ln V is 2.11 eV and its dE/dP is −53.0 meV per GPa."]}, "run_times": {"this_property": ["Our DFT code, r²SCAN+rVV10 relaxation in a fixed cell, 11 runs (38 atoms, 90 k-points): from 33 s (1 step) to 2.2 min (8 steps) on 16 vCPUs (AMD EPYC), summing to 16 min.", "Our DFT code, r²SCAN+rVV10 single point with band energies, 3 runs (38 atoms, 24 k-points, bands at 56 k-points): 18 to 22 s each on 16 vCPUs (AMD EPYC), summing to 59 s.", "Together these used 4.4 vCPU-hours."]}}